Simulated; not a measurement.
{"formula": "InAl3P4", "space_group": "P-43m", "property": "a dopant's or impurity's charge states, levels and formation energy", "of": {"defect": "Bi on P's site"}, "series": ["Guests on P's site in InAl3P4 (P-43m)", "Bi on P's site in different crystals"], "results": {"r²SCAN": {"method": {"name": "r²SCAN supercell at one k-point, searched from several starting structures in PBEsol, corrected for its size, and set against HSE06's band edges, with the energies of the states that are stable or nearly so from a larger supercell of 96 atoms", "program": "VASP 6.6.1 for the supercells and the alignment of the band edges, and our DFT code for the host's permittivities, gap in HSE06 and competing phases, with our own scripts for the search, the relaxations and the size correction", "known_error": "As it's run here, against 16 measured levels of s and p elements on a site (12 in Si or Ge), this method was 0.09 eV off on average, or 7% of the gap (34% at worst), where guessing mid-gap is 31% off. That passed our mark. It gave no value for 2 more. The tests of the method as it's run here weren't blind: the calculation, and our rules for which values count, were refined after results on those cases had been seen, though nothing was fitted to them. Formation energies were checked only for 8 interstitial 3d metals in Si, and were 0.43 eV (16%) from measured ones on average, and mostly too low.", "formation_energies": "They are VASP's, all lowered by 0.06 eV, which is our DFT code's difference from it on single points at a charge of 0, each with its own elements. That is because VASP's PAW files here are lighter."}, "values": {"host_band_gap_in_HSE06_eV": 2.4, "stable_charges": [1, 0], "transition_levels": [{"charges": "+1/0", "above_valence_band_eV": 0.36, "below_conduction_band_eV": 2.04}], "formation_energy_with_fermi_level_at_valence_band_top_eV": {"+1": 1.07, "0": 1.43}, "formation_energy_with_fermi_level_in_mid_gap_eV": 1.43, "growth_for_these_energies": {"favours_the_defect": "most", "chemical_potentials_from_elements_at_0_K_eV": {"Bi": -0.17, "P": -0.76}, "in_equilibrium_with": ["the phases into which the crystal would decompose, in its place", "solid InBi from the Materials Project", "solid InP from the Materials Project"]}, "unpaired_electrons": {"+1": 1, "0": 0}}, "bader_charges": {"method": "Bader's partition of r²SCAN's density in our DFT code, on VASP's structures and spins, in units of e. They are usually much smaller than formal charges.", "by_the_cell's_charge": {"+1": {"guest": -1.19, "atom_that_it_replaces": -1.89, "nearest_neighbours": [{"element": "In", "count": 1, "mean_charge": 0.84, "in_the_perfect_crystal": 0.95}, {"element": "Al", "count": 3, "mean_charge": 2.14, "in_the_perfect_crystal": 2.2}]}, "0": {"guest": -1.46, "atom_that_it_replaces": -1.89, "nearest_neighbours": [{"element": "In", "count": 1, "mean_charge": 0.81, "in_the_perfect_crystal": 0.95}, {"element": "Al", "count": 3, "mean_charge": 2.13, "in_the_perfect_crystal": 2.2}]}}}, "second_code": {"method": "Our DFT code repeated the stable states in r²SCAN as single points on VASP's structures and spins, with its own PAW files and its own energies of the elements. It then searched each for a lower electronic state, with the spin free and the atoms held. The structures, the band edges, any change in a larger supercell and any hydrogen-like estimate are taken from the first calculation, so those aren't checked.", "levels_above_valence_band": {"(+1/0)": {"VASP_eV": 0.36, "dft_eV": 0.34, "difference_as_percent_of_the_gap": -0.8}}, "formation_energy_from_the_elements_in_mid_gap": {"VASP_eV": 2.07, "dft_eV": 2.01, "difference_as_percent": -3.1}, "search_by_charge": {"+1": "It found no state more than 0.05 eV lower.", "0": "It found no state more than 0.05 eV lower."}}, "g0w0": {"method": "Our DFT code ran G₀W₀ from r²SCAN, without spin–orbit coupling, on the host's own cell, with a k-mesh of 3×3×3, and on the defect's closed shells, with the supercell's 48 sites and one k-point. A closed shell's quasiparticle gives the level with the atoms held, and our own code corrects that for the cell's size, taking its charge as a point. VASP's energy of the relaxation that follows is added where an electron leaves, and subtracted where one arrives. A level that takes several electrons at once is the mean of its steps. These levels weren't converged in the cell's size or checked against measurements, and a d or f level can depend strongly on the functional from which G₀W₀ starts.", "host's_gap_eV": 2.68, "levels": {"(+1/0)": {"r²SCAN's_level_as_percent_of_HSE06's_gap": 15, "G₀W₀'s_level_above_its_valence_band_eV": 0.29, "as_percent_of_its_gap": 11, "steps": [{"from_charge": 0, "to_charge": 1, "G₀W₀'s_level_with_the_atoms_held_eV": 0.04, "r²SCAN's_relaxation_energy_eV": 0.21, "change_in_a_larger_supercell_eV": 0.03}]}}}}, "HSE06": {"method": {"name": "HSE06 supercell at one k-point, with the atoms relaxed from where r²SCAN left them after a search in PBEsol, and corrected for its size, with r²SCAN's changes of energy in a larger supercell of 96 atoms", "program": "Our DFT code, after the semilocal runs in VASP 6.6.1, with our own scripts for the search, the relaxations and the size correction", "known_error": "As it's run here, against 18 measured levels of s and p elements on a site (13 in Si or Ge), this method was 0.08 eV off on average, or 9% of the gap (36% at worst), and mostly too high, where guessing mid-gap is 32% off. That passed our mark. The tests of the method as it's run here weren't blind: the calculation, and our rules for which values count, were refined after results on those cases had been seen, though nothing was fitted to them."}, "values": {"host_band_gap_eV": 2.4, "stable_charges": [1, 0], "transition_levels": [{"charges": "+1/0", "above_valence_band_eV": 0.22, "below_conduction_band_eV": 2.18}], "capture_of_a_carrier": {"charge_before": 1, "captures": "electron", "zero_phonon_line_eV": 2.18, "relaxation_energy_eV": 0.29, "mean_phonon_energy_meV": 30, "huang_rhys_factor": 9.7, "classical_barrier_to_nonradiative_capture_eV": 3.11, "emission_peak_if_radiative_eV": 1.89, "emission_width_at_300_K_eV": 0.3}}}, "DD-RSH-CAM": {"method": {"name": "DD-RSH-CAM supercell at one k-point, with the atoms relaxed from where r²SCAN left them after a search in PBEsol, and corrected for its size, with r²SCAN's changes of energy in a larger supercell of 96 atoms", "program": "Our DFT code, after the semilocal runs in VASP 6.6.1, with our own scripts for the search, the relaxations and the size correction", "known_error": "As it's run here, against 16 measured levels of s and p elements on a site (13 in Si or Ge), this method was 0.10 eV off on average, or 10% of the gap (42% at worst), and mostly too high, where guessing mid-gap is 31% off. That passed our mark. It gave no value for 2 more. The tests of the method as it's run here weren't blind: the calculation, and our rules for which values count, were refined after results on those cases had been seen, though nothing was fitted to them."}, "values": {"host_band_gap_eV": 2.55, "stable_charges": [1, 0], "transition_levels": [{"charges": "+1/0", "above_valence_band_eV": 0.34, "below_conduction_band_eV": 2.21}], "capture_of_a_carrier": {"charge_before": 1, "captures": "electron", "zero_phonon_line_eV": 2.21, "relaxation_energy_eV": 0.28, "mean_phonon_energy_meV": 30, "huang_rhys_factor": 9.2, "classical_barrier_to_nonradiative_capture_eV": 3.41, "emission_peak_if_radiative_eV": 1.94, "emission_width_at_300_K_eV": 0.3}}}}, "formation_energy_from_the_elements_in_mid_gap": {"about": "The guest comes from its element at 0 K, and any atom that it replaces returns to its own, so no compound limits their chemical potentials. The Fermi level is in the middle of HSE06's gap, and each method has its own lowest charge there. The elements have r²SCAN's structures and magnetic orders in each method, but for weak moments and moves worth under 0.05 eV, and any change that r²SCAN found in a larger supercell is added in each. Unless it's noted otherwise, the r²SCAN and rev-vdW-DF2 values are VASP's, shifted by our DFT code's difference from it on single points in r²SCAN. The HSE06 value comes from the same code and supercells as its levels, with no dispersion forces. The rev-vdW-DF2 value comes from single points in VASP on r²SCAN's structures and spins, at each charge within 0.5 eV of the lowest in r²SCAN. HSE06's and rev-vdW-DF2's formation energies haven't been checked against measurements.", "r²SCAN": {"program": "VASP, shifted towards our DFT code", "charge": 0, "energy_eV": 2.01}, "HSE06": {"program": "our DFT code", "charge": 0, "energy_eV": 1.91, "by_charge_with_fermi_level_at_valence_band_top_eV": {"+1": 1.68, "0": 1.91}}, "rev-vdW-DF2": {"program": "VASP, shifted towards our DFT code", "charge": 0, "energy_eV": 1.97}, "agreement": {"on_the_sign": "they agree", "spread_eV": 0.1, "spread_as_percent_of_the_mean_size": 5}}, "explaining_quantities": {"about": "These are for the first supercell, and the charges that came out stable, except those whose energy is only an estimate. Each functional relaxes from the last one's structure, and stops once it's predicted to gain under 8 meV more (16 in r²SCAN, after its first step), so distances may be a few hundredths of an Å off its own minimum, or still the last one's. One k-point can split bonds that should be equal, by as much as 6% for a soft centre in a narrow gap, and so a splitting of that size doesn't show a real distortion. A guest's move off its site may be false too. Orbitals are Kohn–Sham ones at the supercell's one k-point, which misses the band edges, and count from that functional's own valence-band top with no correction for the cell's charge, so they aren't transition levels. The nearest atoms needn't all be bonded.", "host_band_edges_on_r²SCAN's_structure_with_the_mean_potentials_aligned": {"r²SCAN": {"valence_band_top_eV": 0.0, "conduction_band_bottom_eV": 2.06}, "HSE06": {"valence_band_top_eV": -0.28, "conduction_band_bottom_eV": 2.12}}, "host_static_permittivity_in_r²SCAN_principal_values": [10.2, 10.2, 10.2], "r²SCAN": {"moments_and_shares": "within VASP's atomic spheres", "nearest_atoms_of_the_replaced_atom_Å": {"Al": [2.38, 2.38, 2.38], "In": [2.52]}, "by_charge": {"+1": {"nearest_atoms_Å": {"Al": [2.67, 2.67, 2.68], "In": [2.95]}, "guest_off_its_site_Å": 0.09, "largest_move_of_a_host_atom_Å": 0.34, "the_cell's_moment_μB": 1, "moment_on_the_guest_μB": 0.34, "highest_filled_orbital": {"eV": -0.18, "percent_on_the_guest": 36}, "lowest_empty_orbital": {"eV": 0.36, "percent_on_the_guest": 46}}, "0": {"no_atom_moved_in_this_functional": true, "nearest_atoms_Å": {"Al": [2.65, 2.65, 2.65], "In": [2.74]}, "guest_off_its_site_Å": 0.01, "largest_move_of_a_host_atom_Å": 0.26, "the_cell's_moment_μB": 0, "highest_filled_orbital": {"eV": 0.06, "percent_on_the_guest": 40}, "lowest_empty_orbital": {"eV": 2.39, "percent_on_the_guest": 3}}}}, "HSE06": {"moments_and_shares": "Hirshfeld's and Voronoi's, in our DFT code", "nearest_atoms_of_the_replaced_atom_Å": {"Al": [2.38, 2.38, 2.38], "In": [2.52]}, "by_charge": {"+1": {"nearest_atoms_Å": {"Al": [2.66, 2.66, 2.66], "In": [2.94]}, "guest_off_its_site_Å": 0.09, "largest_move_of_a_host_atom_Å": 0.34, "the_cell's_moment_μB": 1, "moment_on_the_guest_μB": 0.37, "highest_filled_orbital": {"eV": -0.19, "percent_on_the_guest": 24}, "lowest_empty_orbital": {"eV": 0.68, "percent_on_the_guest": 33}}, "0": {"nearest_atoms_Å": {"Al": [2.62, 2.62, 2.62], "In": [2.77]}, "guest_off_its_site_Å": 0.03, "largest_move_of_a_host_atom_Å": 0.24, "the_cell's_moment_μB": 0, "highest_filled_orbital": {"eV": 0.05, "percent_on_the_guest": 27}, "lowest_empty_orbital": {"eV": 2.76, "percent_on_the_guest": 1}}}}, "DD-RSH-CAM": {"moments_and_shares": "Hirshfeld's and Voronoi's, in our DFT code", "nearest_atoms_of_the_replaced_atom_Å": {"Al": [2.38, 2.38, 2.38], "In": [2.52]}, "by_charge": {"+1": {"nearest_atoms_Å": {"Al": [2.67, 2.67, 2.67], "In": [2.94]}, "guest_off_its_site_Å": 0.08, "largest_move_of_a_host_atom_Å": 0.34, "the_cell's_moment_μB": 1, "moment_on_the_guest_μB": 0.37, "highest_filled_orbital": {"eV": -0.18, "percent_on_the_guest": 25}, "lowest_empty_orbital": {"eV": 0.87, "percent_on_the_guest": 32}}, "0": {"nearest_atoms_Å": {"Al": [2.63, 2.63, 2.63], "In": [2.78]}, "guest_off_its_site_Å": 0.02, "largest_move_of_a_host_atom_Å": 0.25, "the_cell's_moment_μB": 0, "highest_filled_orbital": {"eV": 0.07, "percent_on_the_guest": 27}, "lowest_empty_orbital": {"eV": 2.92, "percent_on_the_guest": 1}}}}}, "structure": {"host": {"relaxed_in": "r²SCAN", "relaxed_by": "our DFT code", "cell": {"a": 5.579}, "sites": [["In", "1a", 0, 0, 0], ["Al", "3c", 0, 0.5, 0.5], ["P", "4e", 0.261, 0.261, 0.261]], "starting_structure": "an ordered model of a disordered alloy, made by putting other elements into a structure from the Materials Project or the Crystallography Open Database and relaxing it with the learned potential PET-OMat"}, "defect_in_r²SCAN": {"supercell_vectors_Å": [[-5.579, -5.579, 5.579], [-5.579, 5.579, 5.579], [-5.579, 0.0, -11.159]], "the_16_nearest_atoms_from_the_guest_by_charge_Å": {"+1": [["Al", 1.44, 1.46, -1.71], ["Al", 1.44, -1.73, 1.44], ["Al", -1.74, 1.45, 1.42], ["In", -1.72, -1.7, -1.7], ["P", -0.06, 2.64, 2.62], ["P", 2.63, -0.05, 2.63], ["P", 2.65, 2.66, -0.06], ["P", 2.66, -0.06, -3.01], ["P", -3.02, -0.06, 2.67], ["P", -0.07, 2.68, -3.03], ["P", 2.68, -3.03, -0.06], ["P", -0.05, -3.04, 2.68], ["P", -3.04, 2.69, -0.07], ["P", -0.02, -2.98, -2.98], ["P", -3.0, -2.99, -0.01], ["P", -3.0, -0.01, -2.99]], "0": [["Al", -1.61, 1.49, 1.47], ["Al", 1.47, 1.49, -1.62], ["Al", 1.48, -1.62, 1.48], ["In", -1.58, -1.57, -1.59], ["P", 2.71, 0.0, 2.71], ["P", -0.01, 2.72, 2.71], ["P", 2.71, 2.72, -0.01], ["P", -2.96, 0.0, 2.7], ["P", 2.72, 0.0, -2.95], ["P", 2.73, -2.96, 0.0], ["P", -2.97, 2.73, -0.01], ["P", 0.0, -2.97, 2.73], ["P", -0.01, 2.74, -2.98], ["P", -2.95, -2.95, 0.0], ["P", 0.01, -2.95, -2.96], ["P", -2.95, 0.02, -2.96]]}}}, "notes": {"on all the methods": ["Charges from +4 to −2 were calculated, in a supercell of 48 atoms whose images lie 9.7 Å apart. There, at one mean-value k-point, away from Γ, VASP relaxed 50 defect structures with PBEsol, and then, with r²SCAN, the best at each charge that the defect held. A relaxation stops, often at its first step in the second functional, once it is predicted to gain under 4 meV more in the first or 8 meV in the second (16 after its first step), and that gain is counted. One that runs out of steps may have up to 50 meV left. The size correction (after Kumagai and Oba) uses a static permittivity of 10.2. Of the structures in PBEsol, 12 began from random distortions, at charges of +2, +1 and 0. Where PBEsol left other forms near the best there, the lowest few were relaxed in r²SCAN too. Last, five in PBEsol began from the best structure of a nearby charge. That stage found no clearly lower state that is counted.", "Spin–orbit coupling is left out, and could move a level in the 6p shell of Bi by half an eV or more, though hardly one in its 6s shell.", "An electron that might trap itself beside it wasn't sought.", "Only the nearest neighbours are listed, so longer bonds may be left out.", "Every value leaves out spin–orbit coupling, which in r²SCAN narrows the host's gap by 0.04 eV (2%).", "The host was relaxed with its symmetry kept. On a coarser k-mesh that both codes took, VASP's gap with the supercell's PAW files differs from our DFT code's in HSE06 by +0.001 eV (+0.1%), and in DD-RSH-CAM by +0.004 eV (+0.1%).", "DD-RSH-CAM's share of exact exchange comes from the electronic permittivity in r²SCAN, and wasn't made self-consistent. Fitted to the screening in the random-phase approximation on r²SCAN's bands, its inverse range is 1.23 Å⁻¹.", "The search can still miss a lower structure. In 91 settled defects of a random sample, twelve further random starting structures at each charge that they held lowered the least energy at some Fermi level by over 0.1 eV in 11, in r²SCAN's first supercell. The median of those falls was 0.4 eV (17% of the gap), and the largest 1.9 eV. Counting unstable charges too, 27 of 424 states fell by over 0.1 eV. This record's values include no such further random structures.", "To scale any error here, 0.1 eV is 4.2% of this crystal's gap in HSE06. The tests and other runs of ours that the methods' notes cite mostly used earlier builds of the programs."], "on r²SCAN": ["Aligned by the mean electrostatic potential, HSE06's valence-band top lies 0.28 eV below r²SCAN's, and its conduction-band bottom 0.06 eV above r²SCAN's, whose gap is 2.06 eV with the supercell's settings. Unless it is said below, a deep level stays put while those edges move, so its depth changes by that edge's shift.", "With r²SCAN, VASP also relaxed the states that are stable or nearly so in a larger supercell, of 96 atoms whose images lie 13.7 Å apart, and corrected them likewise. That changed their energies by −0.02 eV at +1, −0.04 eV at +1 with the hole trapped and 0.00 eV at 0. One more state was run in that cell, but at a charge of +2, a filled level lies too near an empty one there to be sure that it holds its electrons, so its energy is less sure. The results include those changes, while the structures and the relaxation that follows a capture are the first cell's. Any other charge takes the change of the nearest one that was repeated without a trapped carrier. Counting from the valence-band top, the first cell alone gave (+1/0) at 0.33 eV.", "At a charge of 0, it has 3 Al at 2.65 Å and 1 In at 2.74 Å, where P had 3 Al at 2.38 Å and 1 In at 2.52 Å.", "These energies put the crystal 12 meV per atom above its competing phases of other formulas, which is within the functional's error, so it is taken as level with them, which narrows the chemical potentials' range or fixes them.", "Of that relaxation, 0.05 eV is the correction for the cell's size, mostly for the ions' polarisation beyond it. The motion and its forces are only those within the cell. By the forces that set off that motion, the phonons' mean energy is 29 meV, and so the Huang–Rhys factor is 10.0. That makes the band 0.22 eV wide at half its height in the cold, and 0.30 eV at 300 K. The two states' parabolas cross 2.7 eV up, which is the classical barrier to capture without light. Any error in HSE06's gap passes into these energies. Stiff modes rule the phonons' mean energy, so the Huang–Rhys factor is a lower bound. In our tests of an earlier version of this method in GaN, emission peaks were 0.15 to 0.9 eV too low, or 4 to 26% of its gap.", "With the Fermi level at the valence-band top, the formation energy is 2.50 eV at a charge of +4. By these runs that charge is never stable, and in a larger cell the defect may not keep it.", "The size correction reaches 1.6 eV in the first supercell, so the energy at a charge of +3 is less sure. HSE06 often makes so wide a gap too narrow, by a few tenths of an eV or, in the widest, by over 2 eV, so levels may lie further from one edge or both than is given, and one just inside the true gap may be missed. The edges' error also passes into the formation energies of charged states, and of those with a shallow or localised carrier.", "The chemical potentials rest on energies at 0 K in r²SCAN, by our DFT code, of the elements, the host and any competing phases, each relaxed within its symmetry and searched for lower magnetic states in small cells. Those phases were picked from lists of known and predicted crystals by earlier calculations and learned potentials' estimates, so one may have been missed. Unmeasured cells that seem to be only the host with a little of the guest weren't counted.", "The formation energy depends only on the difference between the two chemical potentials, and other pairs may give the same."], "on HSE06": ["Our DFT code then relaxed the perfect cell and seven of the defect's structures in HSE06, on the same lattice. The perfect cell's atoms moved by up to 0.01 Å, which gained 0.00 eV, and the defect's structures were given the same moves beforehand. The valence-band top and the gap of 2.40 eV are HSE06's by our DFT code for the crystal's own cell, whose atoms were relaxed likewise, but on a k-mesh and with its symmetry kept. That hardly changed the gap.", "At each structure's end our DFT code searched for a lower electronic state, with the net spin free. The atoms were held in that search, so it can miss a state that is lower only once they have moved. For the states that count it found none more than 0.03 eV lower.", "With r²SCAN, VASP also relaxed the states that are stable or nearly so in a larger supercell, of 96 atoms whose images lie 13.7 Å apart, and corrected them likewise. That changed their energies by −0.02 eV at +1 and 0.00 eV at 0. One more state was run in that cell, but at a charge of +2, a filled level lies too near an empty one there to be sure that it holds its electrons, so its energy is less sure. HSE06 wasn't run in that cell, and its energies at those charges are given the same changes. Any other charge takes the change of the nearest one that was repeated without a trapped carrier. Where its own hole is spread and not trapped, that state takes the change of the one without it.", "As the Fermi level rises through the gap, the defect's charge goes from +1 to 0. (+1/0) lies 0.22 eV above the valence-band top and 2.18 eV below the conduction-band bottom. No negative state was found to be stable in the gap.", "Counting from the valence-band top, the study from r²SCAN's energies, in the same gap, has (+1/0) at 0.36 eV.", "At a charge of 0, it has 3 Al at 2.62 Å and 1 In at 2.77 Å, where P had 3 Al at 2.38 Å and 1 In at 2.52 Å. At a charge of +1, with one unpaired electron and 37% of the atoms' spin on one Bi, it has 3 Al at 2.66 Å and 1 In at 2.94 Å, where P had 3 Al at 2.38 Å and 1 In at 2.52 Å.", "The defect's own relaxation in HSE06 gained 0.03 eV at +4, 0.03 eV at +3, 0.02 eV at +2, 0.00 eV at +1 and 0.01 eV at 0.", "At a charge of +1 the defect can capture an electron from the conduction-band bottom, which frees 2.18 eV. The atoms then move, by 1.9 amu^½ Å in mass-weighted distance, and give 0.29 eV to phonons, so the emission peaks at 1.89 eV. Of that relaxation, 0.05 eV is the correction for the cell's size, mostly for the ions' polarisation beyond it. The motion and its forces are only those within the cell. By the forces that set off that motion, the phonons' mean energy is 30 meV, and so the Huang–Rhys factor is 9.7. That makes the band 0.22 eV wide at half its height in the cold, and 0.30 eV at 300 K. The two states' parabolas cross 3.1 eV up, which is the classical barrier to capture without light. Any error in HSE06's gap passes into these energies. Stiff modes rule the phonons' mean energy, so the Huang–Rhys factor is a lower bound. This hybrid's light, as it's calculated here, wasn't checked against measurement.", "HSE06 often makes so wide a gap too narrow, by a few tenths of an eV or, in the widest, by over 2 eV, so levels may lie further from one edge or both than is given, and one just inside the true gap may be missed."], "on DD-RSH-CAM": ["Our DFT code then relaxed the perfect cell and seven of the defect's structures in DD-RSH-CAM, on the same lattice. The perfect cell's atoms hardly moved. The valence-band top and the gap of 2.55 eV are DD-RSH-CAM's by our DFT code for the crystal's own cell, whose atoms were relaxed likewise, but on a k-mesh and with its symmetry kept. That hardly changed the gap. DD-RSH-CAM's share of exact exchange falls from 100% at short range to 13% at long range, which is the inverse of the crystal's electronic permittivity, and is half way between at 0.4 Å.", "At each structure's end our DFT code searched for a lower electronic state, with the net spin free. The atoms were held in that search, so it can miss a state that is lower only once they have moved. For the states that count it found none more than 0.03 eV lower.", "With r²SCAN, VASP also relaxed the states that are stable or nearly so in a larger supercell, of 96 atoms whose images lie 13.7 Å apart, and corrected them likewise. That changed their energies by −0.02 eV at +1 and 0.00 eV at 0. One more state was run in that cell, but at a charge of +2, a filled level lies too near an empty one there to be sure that it holds its electrons, so its energy is less sure. DD-RSH-CAM wasn't run in that cell, and its energies at those charges are given the same changes. Any other charge takes the change of the nearest one that was repeated without a trapped carrier. Where its own hole is spread and not trapped, that state takes the change of the one without it.", "As the Fermi level rises through the gap, the defect's charge goes from +1 to 0. (+1/0) lies 0.34 eV above the valence-band top and 2.21 eV below the conduction-band bottom. No negative state was found to be stable in the gap.", "Counting from the valence-band top, the study from r²SCAN's energies, in HSE06's gap of 2.4 eV, has (+1/0) at 0.36 eV.", "At a charge of 0, it has 3 Al at 2.63 Å and 1 In at 2.78 Å, where P had 3 Al at 2.38 Å and 1 In at 2.52 Å.", "The defect's own relaxation in DD-RSH-CAM gained 0.02 eV at +4, 0.03 eV at +3, 0.02 eV at +2, 0.00 eV at +1 and 0.00 eV at 0.", "At a charge of +1 the defect can capture an electron from the conduction-band bottom, which frees 2.21 eV. The atoms then move, by 1.8 amu^½ Å in mass-weighted distance, and give 0.28 eV to phonons, so the emission peaks at 1.94 eV. Of that relaxation, 0.05 eV is the correction for the cell's size, mostly for the ions' polarisation beyond it. The motion and its forces are only those within the cell. By the forces that set off that motion, the phonons' mean energy is 30 meV, and so the Huang–Rhys factor is 9.2. That makes the band 0.21 eV wide at half its height in the cold, and 0.30 eV at 300 K. The two states' parabolas cross 3.4 eV up, which is the classical barrier to capture without light. Any error in DD-RSH-CAM's gap passes into these energies. Stiff modes rule the phonons' mean energy, so the Huang–Rhys factor is a lower bound. This hybrid's light, as it's calculated here, wasn't checked against measurement."]}, "run_times": ["HSE06 single point, with a search for lower states, in our DFT code, 2 runs (48 atoms): 35 to 54 s each on 8 vCPUs (AMD EPYC).", "HSE06 relaxation, with a search for lower states, in our DFT code, 8 runs (48 atoms): 34 to 333 s each on 8 vCPUs (AMD EPYC, Intel Xeon).", "HSE06 band edges of the host in our DFT code, 2 runs (8 atoms): 5 to 9 s each on 16 vCPUs (AMD EPYC).", "HSE06 relaxation of the host's own cell in our DFT code (8 atoms): 13 s on 8 vCPUs (AMD EPYC).", "DD-RSH-CAM single point, with a search for lower states, in our DFT code, 2 runs (48 atoms): 67 to 75 s each on 8 vCPUs (AMD EPYC, Intel Xeon).", "DD-RSH-CAM relaxation, with a search for lower states, in our DFT code, 8 runs (48 atoms): 33 to 694 s each on 8 vCPUs (AMD EPYC, Intel Xeon).", "DD-RSH-CAM band edges of the host in our DFT code, 2 runs (8 atoms): 6 to 10 s each on 16 vCPUs (AMD EPYC).", "DD-RSH-CAM relaxation of the host's own cell in our DFT code (8 atoms): 36 s on 8 vCPUs (Intel Xeon).", "HSE06 single point of a reference in our DFT code, 2 runs (2 to 4 atoms): 9 to 16 s each on 8 vCPUs (AMD EPYC).", "r²SCAN single point, with a search for lower states, in our DFT code, 3 runs (48 atoms): 22 to 41 s each on 8 vCPUs (AMD EPYC, Intel Xeon).", "r²SCAN single point of a reference in our DFT code, 2 runs (2 to 4 atoms): 3 to 6 s each on 8 vCPUs (AMD EPYC).", "G₀W₀ of the host in our DFT code (8 atoms): 8 s on 16 vCPUs (Intel Xeon).", "G₀W₀ of a doped supercell in our DFT code (48 atoms): 27 s on 16 vCPUs (AMD EPYC)."]}